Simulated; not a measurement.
{"formula": "TlMnBrCl2", "space_group": "P4/mmm", "property": "effective masses", "method": {"name": "r²SCAN+U+rVV10 without spin–orbit coupling or phonons, as the bare bands' conductivity masses, averaged over each edge's carriers at 300 K", "program": "The DFT code and BoltzTraP2 26.3.1", "known_error": "We have no test on magnets, whose masses depend strongly on the functional and the U."}, "notes": ["A carrier's mass is the harmonic mean over directions.", "The distance to the next band is the least at one k-point, among the states within 0.1 eV of the edge.", "Spin–orbit coupling on its heavy atoms can change the masses markedly.", "The moments are held in their order, which a real crystal may have lost at 300 K. Another order, even of nearly the same energy, can halve or double a heavy mass.", "These masses can depend strongly on the U, and with the same U two codes differed by a quarter in one of our tests. Real carriers in such a crystal may hop as small polarons, which are left out.", "The remaining notes are on the crystal's structure and ground state.", "In our tests on five chlorides and bromides, the gap in r²SCAN with a U was up to 1.5 eV too narrow.", "With spin–orbit coupling a gap in r²SCAN+U+rVV10 is usually too narrow, so it needn't be nearer the real one than the gap without.", "r²SCAN+U+rVV10 can choose the wrong magnetic order, or give one to a crystal that really has none."], "values": {"electron_mass_mₑ": 0.39, "electron_masses_by_direction_mₑ": {"in the ab plane": 0.33, "along c": 0.6}, "electron_density_of_states_mass_mₑ": 0.62, "effective_density_of_conduction_states_at_300_K_per_cm3": 1.2e+19, "distance_to_the_next_conduction_band_of_its_spin_eV": 0.42, "hole_mass_mₑ": 2.2, "hole_masses_by_direction_mₑ": {"in the ab plane": 2.6, "along c": 1.6}, "hole_density_of_states_mass_mₑ": 7.8, "effective_density_of_valence_states_at_300_K_per_cm3": 5.4e+20, "distance_to_the_next_valence_band_of_its_spin_eV": 0.0}, "structure": {"cell": {"a": 4.964, "c": 5.337}, "sites": [["Tl", "1a", 0, 0, 0], ["Mn", "1d", 0.5, 0.5, 0.5], ["Br", "1c", 0.5, 0.5, 0], ["Cl", "2e", 0, 0.5, 0.5]], "relaxed_in": "r²SCAN+U+rVV10 (U = 1.7 eV on Mn)", "starting_structure": "a calculated one from the Alexandria database"}, "ground_state": {"method": "r²SCAN+U+rVV10", "program": "dft", "energy_above_hull_meV_per_atom": 29, "magnetic_order": "antiferromagnetic"}, "notes_on_the_results": {"notes": ["The magnetic cell is twice as large as the crystal's primitive cell. That folds the bands, so the next band can be the same one, brought from another wavevector."]}, "run_times": {"this_property": ["r²SCAN+U+rVV10 single point with band energies, 6 runs (10 atoms, 144 k-points, spin-polarised): from 16 s (bands at 166 k-points) to 23 s (bands at 257 k-points) on 16 vCPUs (Intel Xeon), summing to 2.0 min.", "BoltzTraP2, band interpolation and Boltzmann transport (10 atoms, 14 bands, 665 irreducible k-points): 22 s on 4 vCPUs (Intel Xeon).", "Together these used 33 vCPU-minutes."]}}